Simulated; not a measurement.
{"formula": "La2Pt3Al9", "space_group": "C2/c", "property": "magnetic ground state among collinear orders", "method": {"name": "r²SCAN", "program": "dft", "known_error": "On metals with no moment on V to Ni or in an f shell in our tests, it told rightly whether a magnet has a net moment or is an antiferromagnet in 4 of 7, gave moments to 7 of 18 that have no magnetic order, and made weak magnets' moments several times too large. Its competing phases and elements may have used any of our builds. Put on one zero, their energies agreed within 0.13 meV per atom in nine of ten, but about one magnetic run in fifty ended in another state."}, "notes": ["The moments are spins alone, and a site's is that within a sphere whose radius is about 0.4 of its atom's shortest bond.", "A label such as Pt1 counts that element's sites, in the structure's order.", "The values with spin–orbit coupling rest on a further run, with no atom moved and the spins started along c. All the others leave it out.", "The polarisation is averaged over about 0.1 eV."], "caution": "Some of these results are doubtful; see the notes after them.", "structure": {"cell": {"a": 13.378, "b": 7.696, "c": 10.63, "beta": 114.76}, "sites": [["La", "8f", 0.1687, 0.0841, 0.2501], ["Pt", "4c", 0.25, 0.25, 0], ["Pt", "8f", 0.0843, 0.2452, 0.4999], ["Al", "4e", 0, 0.3785, 0.25], ["Al", "8f", 0.0604, 0.0871, 0.9303], ["Al", "8f", 0.0991, 0.4169, 0.0508], ["Al", "8f", 0.1011, 0.3176, 0.7483], ["Al", "8f", 0.2246, 0.419, 0.4318]], "relaxed_in": "r²SCAN", "starting_structure": "a calculated one from the Alexandria database"}, "values": {"magnetic_order": "ferromagnetic", "kind_of_order_is_decided_in_this_method": true, "net_moment_μB_per_formula_unit": 0.7, "magnetisation_T": 0.033, "site_moments_μB": {"La": 0.09, "Pt1": 0.04, "Pt2": 0.04}, "spin_polarisation_at_fermi_level_percent": 33, "with_spin_orbit": {"net_spin_moment_μB_per_formula_unit": 0.64}, "without_it_on_the_same_k_points": {"net_spin_moment_μB_per_formula_unit": 0.72}, "list_of_orders": [{"order": "parallel spins", "energy_meV_per_magnetic_atom": 0}, {"order": "no moments", "energy_meV_per_magnetic_atom": 3.3}]}, "ground_state": {"method": "r²SCAN", "program": "dft", "energy_above_hull_meV_per_atom": 37}, "notes_on_the_results": {"notes": ["By their coarse meshes of k-points, the list's energies can be several meV off.", "DFT often gives a metal weak moments that the real one lacks, so this one's may not be real.", "This is the lowest state found from seven collinear starts. The list's distances and energies, per La, are from rougher runs with fewer k-points, on the structure relaxed from parallel spins. With the two compared states relaxed and with the full k-points, the best other state lies 4.2 meV per La higher. Most of the moment lies outside the spheres of the atoms that count as magnetic, so these energies aren't couplings between those atoms' spins."]}}